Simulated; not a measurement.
{"formula": "LaOs4B4", "space_group": "P4_2/n", "property": "surface energy and work function", "of": {"face": "(1 0 0)", "termination": "B, with B at 0.42 Å and Os at 0.57 Å beneath it as cut"}, "method": {"name": "r²SCAN on a slab", "program": "dft", "known_error": "In our r²SCAN tests, work functions were 0.2 eV too low on average and up to 0.7 (37 faces of 16 crystals), and five elements' mean surface energies within 21% of measurement; compounds' are untested."}, "notes": ["The surface stress is rough: in our test on one face of a metal, it went from 0.8 to 1.9 N/m with the mesh and the thickness.", "The cut breaks 13.1 La–B (2.94 to 3.09 Å), 13.1 La–Os (3.23 to 3.24 Å), 13.1 Os–B (2.16 Å), 6.6 B–B (1.79 Å) and 6.6 Os–Os (2.95 Å) bonds per nm², besides 6.6 La–B (3.47 Å) contacts, for the two new faces together.", "The slab is bare and stoichiometric. A learned potential (PET-OMat) chose its cut and starting positions, from which r²SCAN relaxed it. A reconstruction may have been missed, and no other thickness was tried.", "The values leave out spin–orbit coupling."], "structure": {"origin_choice": 2, "cell": {"a": 7.642, "c": 3.983}, "sites": [["La", "2a", 0.25, 0.25, 0.25], ["Os", "8g", 0.105, 0.6443, 0.1411], ["B", "8g", 0.031, 0.9143, 0.1416]], "relaxed_in": "r²SCAN", "starting_structure": "a calculated one from the Materials Project", "slab": {"atoms": 36, "thickness_A": 15.3, "surface_cell": {"a": 3.98, "b": 7.64, "gamma": 90.0}}}, "values": {"surface_energy_J_per_m2": 2.42, "work_function_eV": 5.01, "tensile_surface_stress_averaged_over_directions_N_per_m": -0.7, "outer_atoms_move_out_from_slab_middle_A": {"B": -0.35}}, "ground_state": {"method": "r²SCAN", "program": "dft", "energy_above_hull_meV_per_atom": 0, "magnetic_order": "none"}, "notes_on_the_results": {"notes": ["Another cut of this face gives 2.4 J/m²."]}, "run_times": {"this_property": ["The learned potential PET-OMat, first guess at the structure, which DFT may not use (18 atoms): 8 s on 4 vCPUs (Intel Xeon).", "The learned potential PET-OMat, screening and relaxations of candidate slabs, 3 runs (at most 112 atoms): from 86 s (1 face) to 7.7 min (13 faces) on 16 vCPUs (AMD EPYC), summing to 11 min.", "r²SCAN relaxation in a fixed cell, 5 runs (cell with vacuum): from 46 s (54 atoms, 25 k-points, 7 steps) to 1.9 min (72 atoms, 25 k-points, 8 steps) on 16 vCPUs, summing to 6.5 min.", "r²SCAN single point, 10 runs: from 21 s (18 atoms, 1,088 k-points) to 2.4 min (72 atoms, 56 k-points, cell with vacuum) on 16 vCPUs (AMD EPYC), summing to 9.7 min.", "Together these used 7.2 vCPU-hours.", "These runs were for 5 cuts of its faces together."]}}